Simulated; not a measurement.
{"formula": "TlCuHfSe3", "space_group": "Cmcm", "property": "lattice thermal conductivity", "of": {"temperature_K": 300}, "method": {"name": "the phonons' Boltzmann equation with three-phonon, four-phonon and isotope scattering, and wave-like tunnelling between branches, on forces from r²SCAN", "program": "The DFT code, phono3py 4.13 and FourPhonon 1.3, with our own scripts for the force constants", "known_error": "In our test of r²SCAN near 300 K on 7 crystals with such strongly damped phonons, it was typically a factor of 1.4 from the measured value, and mostly too low."}, "notes": ["The crystal is taken as perfectly ordered, and any mixing of its elements on one kind of site, as in a solid solution, would usually lower the conductivity, and greatly if their masses differ widely.", "The conductivity is a mean over directions, for the perfect lattice as it is at 0 K, whether or not that survives to this temperature.", "The force constants were fitted to the forces in 118 randomly displaced supercells, with Born charges found by perturbation theory with r²SCAN.", "The strongest bonds set the cubic forces' share, which says little of a loosely held atom.", "The carriers' medians are weighted by the heat that each mode carries, and that of the free path needn't be the product of the other two. These medians follow whichever modes still carry the heat, so more scattering can raise them.", "The carriers' speed along a direction is only its part that way, and the figures that name no direction are of the mean.", "Branches are counted from the lowest at each wavevector.", "The phonons' mesh has 750 wavevectors, and a listed mode's share of the heat is that of all its equivalent wavevectors together. The modes nearest Γ also stand for the longer waves that the mesh misses, so their shares, and those of the lowest frequencies, depend on the mesh. The four-phonon rates are sampled at random, so the lifetime and share of a mode that is scattered mostly that way can be far off.", "Tunnelling between branches is in the conductivity, and is left out of the shares of the heat and of the medians.", "An element's sites are numbered in the order in which the structure lists them.", "Wavevectors q are in the reciprocal axes of the conventional cell. After ≡ comes the shortest equivalent one.", "The vibrations are calculated without spin–orbit coupling, which can shift them with such heavy atoms.", "The remaining notes are on the crystal's structure and ground state.", "r²SCAN puts Cu's and Ag's filled d levels too high, so such a compound's gap is typically 0.6 to 1.1 eV too narrow, and can close."], "caution": "Some of these results are doubtful; see the notes after them.", "structure": {"cell": {"a": 3.848, "b": 14.698, "c": 10.142}, "sites": [["Tl", "4c", 0, 0.2516, 0.25], ["Cu", "4c", 0, 0.5375, 0.25], ["Hf", "4a", 0, 0, 0], ["Se", "4c", 0, 0.9355, 0.25], ["Se", "8f", 0, 0.3758, 0.549]], "relaxed_in": "r²SCAN", "starting_structure": "a calculated one from the Materials Project"}, "values": {"conductivity_W_per_m_K": 0.91, "conductivity_by_axis_W_per_m_K": {"a": 1.4, "b": 0.34, "c": 1.0}, "isotopically_pure_conductivity_W_per_m_K": 0.91, "conductivity_in_100_nm_grains_W_per_m_K": 0.82, "conductivity_by_axis_within_one_100_nm_grain_W_per_m_K": {"a": 1.2, "b": 0.25, "c": 0.97}, "frequency_below_which_heat_is_carried_in_100_nm_grains_cm-1": {"50%": 62, "90%": 130}, "percent_of_heat_by_the_lowest_three_branches_in_100_nm_grains": 24, "lattice_thermal_diffusivity_mm2_per_s": 0.54, "isochoric_heat_capacity_MJ_per_m3_K": 1.68, "heat_carriers": {"median_free_path_nm": 3.6, "median_speed_km_per_s": 1.6, "median_lifetime_ps": 2.3, "percent_of_heat_capacity_that_carries_half_the_heat": 4.7}, "heat_carriers_along_the_best_direction": {"median_speed_km_per_s": 1.5, "median_lifetime_ps": 2.2, "percent_of_heat_capacity_that_carries_half_the_heat": 2.6}, "heat_carriers_along_the_worst_direction": {"median_speed_km_per_s": 1.3, "median_lifetime_ps": 21, "percent_of_heat_capacity_that_carries_half_the_heat": 0.07}, "frequency_below_which_heat_is_carried_cm-1": {"50%": 55, "90%": 128}, "percent_of_heat_by_frequency_cm-1": {"0 to 20": 18, "20 to 40": 16, "40 to 60": 19, "60 to 80": 16, "80 to 100": 9, "100 to 120": 10, "120 to 140": 5, "140 to 160": 3, "over 160": 5}, "percent_of_heat_by_branch": {"1": 9, "2": 13, "3": 9, "4": 1, "5": 2, "6": 2, "7 to 36": 65}, "modes_that_carry_the_most_heat": [{"branch": 3, "at": "q = (0, 1/5, 0)", "equivalent_wavevectors": 2, "frequency_cm-1": 11, "speed_km_per_s": 2.5, "lifetime_ps": 65, "percent_of_heat": 2.7}, {"branch": 3, "at": "q = (1/15, 0, 0)", "equivalent_wavevectors": 2, "frequency_cm-1": 20, "speed_km_per_s": 3.1, "lifetime_ps": 24, "percent_of_heat": 2.3}, {"branch": 2, "at": "q = (0, 0, 1/5)", "equivalent_wavevectors": 2, "frequency_cm-1": 12, "speed_km_per_s": 1.7, "lifetime_ps": 55, "percent_of_heat": 1.9}, {"branch": 2, "at": "q = (1/15, 0, 0)", "equivalent_wavevectors": 2, "frequency_cm-1": 11, "speed_km_per_s": 1.7, "lifetime_ps": 63, "percent_of_heat": 1.8}, {"branch": 2, "at": "q = (1/15, 1/5, 0)", "equivalent_wavevectors": 4, "frequency_cm-1": 12, "speed_km_per_s": 1.5, "lifetime_ps": 40, "percent_of_heat": 1.4}, {"branch": 1, "at": "q = (0, 1/5, 1/5)", "equivalent_wavevectors": 4, "frequency_cm-1": 12, "speed_km_per_s": 1.5, "lifetime_ps": 29, "percent_of_heat": 1.2}, {"branch": 2, "at": "q = (0, 1/5, 1/5)", "equivalent_wavevectors": 4, "frequency_cm-1": 14, "speed_km_per_s": 1.6, "lifetime_ps": 25, "percent_of_heat": 1.1}, {"branch": 3, "at": "q = (1/15, 1/5, 0)", "equivalent_wavevectors": 4, "frequency_cm-1": 23, "speed_km_per_s": 2.9, "lifetime_ps": 6.2, "percent_of_heat": 0.8}], "heat_capacity_weighted_anharmonic_linewidth_percent_of_frequency": 4.9, "cubic_forces_at_classical_thermal_displacements_percent_of_harmonic": 22, "four_phonon_percent_of_heat_carrying_phonons_scattering": 21, "tunnelling_percent_of_conductivity": 16}, "ground_state": {"method": "r²SCAN", "program": "dft", "energy_above_hull_meV_per_atom": 0, "magnetic_order": "none"}, "notes_on_the_results": {"notes": ["The conductivity would be 29% higher without four-phonon scattering, and 2% lower in the relaxation-time approximation.", "Our own correction for the longest sound waves, which phono3py's mesh samples poorly, gives 6% of the conductivity.", "The grains' walls are taken to scatter every phonon. The conductivity in grains includes 0.15 W/(m K) of tunnelling, which was calculated again with the walls' scattering added to the modes' widths. The values by axis within one grain include tunnelling.", "Tunnelling isn't calculated again for the mean values without four-phonon scattering and with one isotope of each element, but is held at 0.15 W/(m K).", "By the fitted force constants, the lowest optical mode at Γ is 28 cm⁻¹, moving the atoms mostly along c, with 55% of its kinetic energy on Tl and 38% on Hf; and the lowest mode of the waves that double the cell, at the zone-boundary point q = (1, 0, 0) ≡ (0, 1, 0), is 12 cm⁻¹, moving the atoms mostly along c, with 52% of its kinetic energy on Hf, 26% on Se (13% on Se1 and 13% on Se2) and 19% on Tl. Under 40 cm⁻¹ the fit can be off by tens of cm⁻¹, and can hide a weak instability. A mode can be low because its atoms are heavy, so these shares needn't show which atom is held most loosely.", "At 300 K its phonons are strongly damped. Heat then also shifts their frequencies, which is left out, and can change the value by a third or more.", "A separate calculation of its harmonic spectrum, by frozen waves, found no imaginary mode at its own wavevectors."]}, "run_times": {"this_property": ["Drawing of randomly displaced supercells: 1 s on 4 vCPUs (Intel Xeon).", "r²SCAN single point, 106 runs: from 10 s (36 atoms, 10 k-points) to 73 s (60 atoms, 18 k-points) on 16 vCPUs, summing to 44 min.", "r²SCAN single point, 16 runs (36 atoms, 2×2×2 k-mesh): 21 to 49 s each on 4 vCPUs (AMD EPYC), summing to 8.3 min.", "r²SCAN DFPT permittivity and Born charges with their ground state (12 atoms, 144 k-points, further k-points of its own for the field's response): 1.9 min on 16 vCPUs (AMD EPYC).", "phono3py and FourPhonon, phonon Boltzmann transport with three-phonon scattering and randomly sampled four-phonon processes, after a fit of force constants to given forces (12 atoms, 750 three-phonon q-points): 4.0 min on 16 vCPUs (Intel Xeon).", "Together these used 14 vCPU-hours."]}}